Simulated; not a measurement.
{"formula": "La2ZnGa10", "space_group": "I4/mmm", "property": "surface energy and work function", "of": {"face": "(1 0 0)", "termination": "La2ZnGa10, with La2ZnGa10 at 2.26 Å beneath it as cut"}, "method": {"name": "r²SCAN on a slab", "program": "dft", "known_error": "In our r²SCAN tests, work functions were 0.2 eV too low on average and up to 0.7 (37 faces of 16 crystals), and five elements' mean surface energies within 21% of measurement; compounds' are untested."}, "notes": ["The surface stress is rough: in our test on one face of a metal, it went from 0.8 to 1.9 N/m with the mesh and the thickness.", "The cut breaks 21.1 La–Ga (3.30 to 3.46 Å), 17.6 Ga–Ga (2.59 to 3.20 Å) and 3.5 Zn–Ga (2.61 Å) bonds per nm², for the two new faces together.", "The slab is bare and stoichiometric. A learned potential (PET-OMat) chose its cut and starting positions, from which r²SCAN relaxed it. A reconstruction may have been missed, and no other thickness was tried."], "structure": {"cell": {"a": 4.527, "c": 25.134}, "sites": [["La", "4e", 0, 0, 0.1469], ["Zn", "2a", 0, 0, 0], ["Ga", "4d", 0, 0.5, 0.25], ["Ga", "4e", 0, 0, 0.3011], ["Ga", "4e", 0, 0, 0.3986], ["Ga", "8g", 0, 0.5, 0.0515]], "relaxed_in": "r²SCAN", "starting_structure": "a guess, made by putting other elements into another crystal's structure, and relaxing or resizing it with learned potentials", "slab": {"atoms": 65, "thickness_A": 11.3, "surface_cell": {"a": 4.53, "b": 25.13, "gamma": 90.0}}}, "values": {"surface_energy_J_per_m2": 0.65, "work_function_eV": 4.09, "tensile_surface_stress_averaged_over_directions_N_per_m": 1.8, "outer_atoms_move_out_from_slab_middle_A": {"La": -0.27, "Ga": {"least": -0.09, "greatest": 0.22}, "Zn": 0.13}}, "ground_state": {"method": "r²SCAN", "program": "dft", "energy_above_hull_meV_per_atom": 8, "magnetic_order": "none"}, "run_times": {"this_property": ["The learned potential PET-OMat, first guess at the structure, which DFT may not use (13 atoms): 6 s on 4 vCPUs (AMD EPYC).", "The learned potential PET-OMat, screening and relaxations of candidate slabs, 4 runs: from 48 s (at most 112 atoms, 1 face) to 6.4 min (at most 112 atoms, 13 faces) on 16 vCPUs, summing to 12 min.", "r²SCAN relaxation in a fixed cell, 4 runs (cell with vacuum): from 41 s (65 atoms, 16 k-points, 4 steps) to 2.4 min (39 atoms, 24 k-points, 6 steps) on 16 vCPUs, summing to 4.8 min.", "r²SCAN single point, 8 runs: from 24 s (26 atoms, 81 k-points, cell with vacuum) to 2.5 min (13 atoms, 1,044 k-points) on 16 vCPUs, summing to 7.3 min.", "Together these used 6.5 vCPU-hours.", "These runs were for 4 cuts of its faces together."]}}